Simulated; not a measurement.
{"material": "amorphous SiO₂/largely crystalline HfO₂ with an oxide layer of 50% Ca and 50% Pb", "family": "dipole layers between amorphous silica and largely crystalline hafnia", "design": {"dopant": "Ca", "codopant": "Pb", "share": 50}, "added_cations_1e14_per_cm2": {"Ca": 3.63, "Pb": 3.63}, "method": "Learned potentials made this structure. NEP89 quenched the two films, and PET-MAD relaxed them, and then, with every mass set to 25 u, melted the middle of the stack at 5000 K, held it at 3200 K for 4.5 ps, cooled it to 1400 K in 9 ps and then to 100 K, and relaxed it. r²SCAN at 500 eV (PAW, Γ point, dipole correction) then relaxed it for up to 12 steps, towards 0.12 eV/Å. Atoms tagged 0 stayed where the potentials put them, and those tagged 2 moved as one body. The undoped stacks' and crystalline oxides' values were calculated beforehand in the DFT code, with the same PAW files. A threshold shift is the vacuum step of a blank, which is the same stack with a layer of HfO₂, less this stack's.", "check_against_measurements": "This method missed its check: for six elements, differences between mean shifts were 0.32 V off, where 0.25 was allowed and predicting no change gives 0.44. That supports a large change's direction, and not its size. The other quantities are unchecked. No measured shift was compared for Ca. No measured shift was compared for Pb.", "limits": "There is no silicon channel, gate metal or fixed charge, and the layer was put at the interface by hand. The potentials have no explicit long-range electrostatics. PET-MAD's energies favour large dipoles more than r²SCAN's do, so it probably exaggerates differences between layers. The slab's free faces can set its gap. The melt's height is fixed by an assumed volume for each oxide, which the added thickness mostly repeats.", "note": "This is one small glass. Its step scatters from glass to glass by 0.6 to 1.2 V, depending on the layer, so only the mean of many is a prediction. A state's shares are as the DFT code divides it among the atoms, and another division would give other shares.", "zero_of_the_shifts": "The blank only adds HfO₂ to HfO₂, which should shift nothing, yet its vacuum step lies 0.26 ± 0.05 V from that of the stack with no layer, for an unknown cause. So the zero of these shifts is unsure by about that much, and those from the blank were mostly more negative than the measured ones.", "threshold_shift_of_all_cells_V": {"mean": -0.841, "standard_error": 0.073, "cells": 128, "mean_from_the_stack_with_no_layer": -0.576}, "r2SCAN": {"vacuum_step_hafnia_less_silica_eV": -0.061, "slab_gap_eV": 3.09, "highest_filled_state_shares": {"O": 0.79, "Si": 0.0, "Hf": 0.01, "Ca": 0.03, "Pb": 0.17}, "lowest_empty_state_shares": {"O": 0.37, "Si": 0.02, "Hf": 0.02, "Ca": 0.02, "Pb": 0.57}, "threshold_shift_V": -0.713, "largest_force_left_eV_per_angstrom": 0.078, "dopants": {"Ca": {"effective_coordination_number": 4.24, "oxygen_bond_angstrom": 2.274, "share_of_its_oxygens_on_Si": 0.17, "share_of_its_oxygens_on_Hf": 0.58}, "Pb": {"effective_coordination_number": 2.61, "oxygen_bond_angstrom": 2.216, "share_of_its_oxygens_on_Si": 0.11, "share_of_its_oxygens_on_Hf": 0.56}}, "Si_O_Si_bridges": 47, "oxygens_on_one_Si": 2, "O_O_bonds": 0}, "structure_from_the_learned_potentials": {"cell_angstrom": [10.5, 10.5, 29.0], "elements": "O O O O O O Si O O O O Si O Si O O O O O O Si Si O O O Si O O Si Si O O Si O O O Si Si O O O Si O Si O Si O O O O O Si Si Si O O Si Si O Si O Si O Si O O O Si O O O Si O O O Hf O O O Hf Hf Hf O O O Hf Hf O O O O O O O O O O O Hf O O Hf O Hf O Hf O O Hf Hf O O Hf O O Hf Hf Hf O O O O O Hf Hf Hf O O O O O O Hf O O O Hf Hf O O Hf Hf O O O O Ca Ca O O O Pb Pb O Pb Pb O O Ca Ca", "tags": "1000110101101101010001000110101111010011010010111001100011011011001000101211222212112122121222211111122121122121211221122221211112122112111222121111111111111111", "positions_angstrom": [[0.546, 5.285, 12.399], [0.661, 9.747, 8.059], [6.392, 0.08, 5.795], [7.056, 6.276, 7.684], [9.017, 0.895, 11.605], [6.552, 4.461, 9.535], [3.548, 4.322, 8.306], [3.311, 9.264, 12.557], [1.014, 5.761, 5.436], [1.745, 9.187, 10.479], [7.261, 5.664, 11.81], [2.032, 4.522, 5.735], [2.865, 6.339, 11.779], [6.485, 9.397, 9.821], [0.21, 8.219, 5.941], [8.62, 2.182, 9.374], [8.786, 9.761, 6.784], [3.63, 5.352, 9.535], [6.623, 9.384, 8.209], [3.448, 2.837, 8.954], [7.683, 5.137, 8.615], [4.844, 9.074, 12.025], [4.848, 4.446, 7.337], [6.923, 8.059, 5.859], [3.56, 4.6, 5.084], [10.372, 5.873, 9.352], [7.093, 2.858, 11.461], [0.083, 6.417, 7.848], [1.55, 10.269, 9.302], [8.781, 2.547, 7.809], [7.358, 8.226, 10.579], [2.513, 3.814, 11.45], [1.779, 9.315, 12.091], [5.673, 10.238, 12.754], [0.452, 0.403, 5.681], [0.254, 2.691, 11.994], [10.4, 6.648, 6.238], [6.131, 1.59, 6.362], [0.478, 4.415, 9.865], [8.119, 7.757, 13.173], [1.228, 3.154, 5.286], [0.905, 4.007, 11.392], [7.602, 1.926, 6.921], [0.953, 1.858, 6.248], [0.592, 6.901, 10.367], [5.069, 4.354, 5.73], [8.785, 5.799, 9.609], [4.963, 9.227, 10.388], [5.916, 8.07, 15.203], [2.431, 1.623, 6.857], [10.278, 2.245, 7.302], [0.115, 1.152, 11.533], [7.869, 1.598, 10.68], [3.51, 1.493, 8.049], [5.62, 2.829, 5.41], [5.017, 1.381, 7.515], [7.156, 7.337, 11.994], [6.526, 4.388, 11.15], [8.871, 6.285, 5.751], [3.554, 5.018, 11.117], [0.749, 0.995, 10.04], [7.275, 6.494, 6.093], [5.536, 7.614, 12.319], [1.252, 6.656, 11.822], [2.263, 4.556, 7.347], [8.531, 4.134, 7.677], [6.88, 0.43, 10.248], [10.399, 9.663, 6.614], [6.222, 5.468, 5.338], [3.064, 0.186, 8.858], [1.06, 7.982, 12.719], [7.186, 9.444, 6.674], [2.32, 9.478, 18.199], [4.072, 10.202, 23.904], [9.463, 9.461, 18.287], [9.333, 8.045, 19.791], [9.309, 2.555, 21.903], [7.569, 7.761, 23.859], [7.574, 10.204, 23.907], [5.82, 3.802, 23.487], [5.821, 2.829, 19.738], [7.571, 1.144, 22.382], [9.308, 4.209, 18.126], [9.353, 1.485, 18.194], [4.07, 2.509, 23.854], [0.588, 0.119, 18.701], [4.075, 6.389, 22.381], [9.322, 0.025, 22.093], [2.25, 4.217, 18.109], [4.069, 4.952, 23.912], [7.558, 9.138, 19.878], [2.315, 2.548, 21.901], [0.575, 4.948, 23.916], [9.317, 7.802, 21.901], [5.824, 0.026, 22.089], [7.568, 3.919, 19.949], [0.546, 3.943, 19.947], [5.782, 1.431, 18.279], [2.295, 2.856, 19.726], [7.581, 6.632, 20.225], [2.31, 1.448, 18.254], [5.824, 9.054, 23.479], [5.817, 2.552, 21.898], [4.118, 5.402, 18.411], [7.57, 4.953, 23.916], [9.297, 2.826, 19.742], [3.945, 5.777, 16.383], [0.565, 2.506, 23.857], [9.319, 3.803, 23.491], [5.79, 8.045, 19.812], [5.823, 5.273, 22.097], [4.052, 1.401, 20.25], [7.572, 6.392, 22.386], [5.864, 6.751, 18.284], [10.022, 3.384, 15.215], [2.325, 9.051, 23.479], [0.575, 6.386, 22.384], [7.561, 0.153, 18.464], [7.574, 5.739, 16.35], [2.331, 7.798, 21.894], [7.564, 2.51, 23.859], [4.079, 7.759, 23.852], [9.323, 5.276, 22.104], [2.327, 8.067, 19.811], [4.071, 1.14, 22.379], [0.5, 5.436, 18.46], [0.563, 6.65, 20.192], [4.059, 6.646, 20.179], [0.548, 1.412, 20.244], [0.58, 7.757, 23.851], [7.598, 1.416, 20.207], [2.323, 5.27, 22.094], [9.322, 9.055, 23.484], [0.626, 9.199, 20.139], [9.279, 6.759, 18.241], [0.573, 10.198, 23.91], [7.57, 5.378, 18.447], [4.068, 0.153, 18.676], [4.04, 3.911, 19.909], [2.32, 0.022, 22.09], [0.57, 1.138, 22.384], [2.321, 3.802, 23.487], [2.286, 6.775, 18.265], [5.824, 7.801, 21.894], [7.048, 1.617, 14.364], [0.939, 0.143, 12.52], [7.238, 9.724, 14.294], [8.395, 2.141, 16.036], [4.98, 4.489, 11.667], [4.041, 9.211, 20.1], [5.82, 4.216, 18.153], [5.71, 5.963, 14.921], [5.242, 1.832, 13.456], [0.768, 5.717, 16.27], [2.413, 7.346, 16.102], [1.6, 3.634, 15.709], [5.706, 9.431, 18.219], [7.719, 10.367, 16.492], [9.369, 5.491, 15.022], [7.198, 8.071, 16.861]]}, "structure_after_r2SCAN": {"cell_angstrom": [10.5, 10.5, 29.0], "elements": "O O O O O O Si O O O O Si O Si O O O O O O Si Si O O O Si O O Si Si O O Si O O O Si Si O O O Si O Si O Si O O O O O Si Si Si O O Si Si O Si O Si O Si O O O Si O O O Si O O O Hf O O O Hf Hf Hf O O O Hf Hf O O O O O O O O O O O Hf O O Hf O Hf O Hf O O Hf Hf O O Hf O O Hf Hf Hf O O O O O Hf Hf Hf O O O O O O Hf O O O Hf Hf O O Hf Hf O O O O Ca Ca O O O Pb Pb O Pb Pb O O Ca Ca", "tags": "1000110101101101010001000110101111010011010010111001100011011011001000101211222212112122121222211111122121122121211221122221211112122112111222121111111111111111", "positions_angstrom": [[0.566, 5.257, 12.371], [0.661, 9.747, 8.059], [6.392, 0.08, 5.795], [7.056, 6.276, 7.684], [9.039, 0.898, 11.591], [6.567, 4.436, 9.538], [3.548, 4.322, 8.306], [3.325, 9.312, 12.591], [1.014, 5.761, 5.436], [1.778, 9.174, 10.48], [7.231, 5.69, 11.788], [2.032, 4.522, 5.735], [2.873, 6.319, 11.779], [6.475, 9.432, 9.831], [0.21, 8.219, 5.941], [8.641, 2.191, 9.368], [8.786, 9.761, 6.784], [3.644, 5.354, 9.527], [6.623, 9.384, 8.209], [3.448, 2.837, 8.954], [7.683, 5.137, 8.615], [4.875, 9.124, 12.117], [4.848, 4.446, 7.337], [6.923, 8.059, 5.859], [3.56, 4.6, 5.084], [10.371, 5.869, 9.358], [7.174, 2.884, 11.496], [0.083, 6.417, 7.848], [1.558, 10.254, 9.311], [8.781, 2.547, 7.809], [7.294, 8.191, 10.498], [2.519, 3.79, 11.397], [1.802, 9.304, 12.096], [5.732, 10.14, 13.02], [0.452, 0.403, 5.681], [0.265, 2.683, 11.986], [10.4, 6.648, 6.238], [6.131, 1.59, 6.362], [0.455, 4.396, 9.842], [8.138, 7.874, 13.03], [1.228, 3.154, 5.286], [0.915, 3.996, 11.367], [7.602, 1.926, 6.921], [0.953, 1.858, 6.248], [0.6, 6.889, 10.368], [5.069, 4.354, 5.73], [8.781, 5.811, 9.599], [4.982, 9.372, 10.49], [6.283, 7.249, 15.487], [2.431, 1.623, 6.857], [10.278, 2.245, 7.302], [0.135, 1.14, 11.536], [7.905, 1.615, 10.682], [3.51, 1.493, 8.049], [5.62, 2.829, 5.41], [5.017, 1.381, 7.515], [7.13, 7.358, 11.952], [6.527, 4.392, 11.16], [8.871, 6.285, 5.751], [3.56, 5.002, 11.114], [0.759, 0.982, 10.038], [7.275, 6.494, 6.093], [5.522, 7.633, 12.335], [1.258, 6.638, 11.831], [2.263, 4.556, 7.347], [8.531, 4.134, 7.677], [6.907, 0.458, 10.244], [10.399, 9.663, 6.614], [6.222, 5.468, 5.338], [3.064, 0.186, 8.858], [1.089, 7.972, 12.71], [7.186, 9.444, 6.674], [2.856, 8.716, 18.528], [4.609, 9.454, 24.231], [10.005, 8.701, 18.595], [9.875, 7.297, 20.108], [9.845, 1.807, 22.229], [8.105, 7.014, 24.185], [8.111, 9.457, 24.233], [6.356, 3.055, 23.813], [6.37, 2.062, 20.074], [8.108, 0.396, 22.708], [9.854, 3.473, 18.376], [9.87, 0.706, 18.48], [4.607, 1.761, 24.18], [1.127, -0.649, 19.027], [4.611, 5.641, 22.707], [9.858, -0.723, 22.419], [2.842, 3.447, 18.499], [4.606, 4.204, 24.239], [8.097, 8.394, 20.188], [2.851, 1.801, 22.228], [1.112, 4.201, 24.243], [9.853, 7.055, 22.228], [6.36, -0.722, 22.416], [8.138, 3.166, 20.276], [1.072, 3.18, 20.262], [6.298, 0.664, 18.613], [2.85, 2.077, 20.083], [8.121, 5.892, 20.546], [2.853, 0.709, 18.558], [6.361, 8.306, 23.805], [6.354, 1.804, 22.225], [4.677, 4.639, 18.797], [8.106, 4.206, 24.243], [9.834, 2.051, 20.034], [4.511, 4.934, 16.723], [1.102, 1.759, 24.184], [9.855, 3.056, 23.818], [6.326, 7.304, 20.145], [6.36, 4.525, 22.423], [4.573, 0.653, 20.57], [8.108, 5.644, 22.713], [6.395, 6.0, 18.626], [10.947, 2.245, 15.736], [2.862, 8.303, 23.806], [1.112, 5.638, 22.711], [8.07, -0.612, 18.773], [8.025, 5.001, 16.709], [2.867, 7.05, 22.221], [8.101, 1.763, 24.186], [4.615, 7.012, 24.179], [9.86, 4.529, 22.431], [2.87, 7.321, 20.146], [4.608, 0.392, 22.706], [1.08, 4.678, 18.837], [1.126, 5.912, 20.524], [4.601, 5.906, 20.516], [1.082, 0.661, 20.552], [1.117, 7.009, 24.178], [8.138, 0.66, 20.508], [2.86, 4.523, 22.421], [9.859, 8.308, 23.811], [1.16, 8.456, 20.464], [9.85, 5.984, 18.577], [1.11, 9.45, 24.236], [8.089, 4.636, 18.816], [4.599, -0.61, 19.006], [4.593, 3.16, 20.282], [2.856, -0.725, 22.417], [1.107, 0.391, 22.71], [2.858, 3.055, 23.813], [2.858, 6.014, 18.6], [6.361, 7.054, 22.221], [7.639, 1.033, 14.683], [0.943, 0.123, 12.517], [7.181, 9.146, 14.577], [9.305, 0.856, 16.129], [4.978, 4.454, 11.656], [4.578, 8.472, 20.439], [6.361, 3.462, 18.532], [6.248, 5.144, 15.259], [5.917, 1.738, 13.826], [1.412, 4.83, 16.689], [2.963, 6.486, 16.401], [2.477, 2.718, 16.239], [6.228, 8.663, 18.539], [8.173, 9.519, 16.778], [9.952, 4.187, 15.984], [7.666, 7.299, 17.108]]}, "run_times": ["melt and quench of 2 cells with the learned potential PET-MAD, 64 runs (160 atoms): 2,418 to 5,605 s each on 4 vCPUs (AMD EPYC, Intel Xeon).", "r²SCAN relaxation, 128 runs (160 atoms): 101 to 1,026 s each on 16 vCPUs (AMD EPYC, Intel Xeon).", "HSE06 single point, 4 runs (160 atoms): 413 to 654 s each on 16 vCPUs (AMD EPYC)."]}